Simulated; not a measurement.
{"formula": "CsGaSe3", "space_group": "P2_1/c", "property": "point defect", "of": {"defect": "interstitial H"}, "method": {"name": "DD-RSH-CAM supercell at one k-point, with the atoms held where r²SCAN+rVV10 left them after a search in PBEsol, and corrected for its size", "program": "VASP 6.6.1, with our DFT code for the band gap and the permittivities, and pydefect 0.10.1 for the correction"}, "notes": ["Charges from +1 to −1 were calculated, in a supercell of 60 atoms whose images lie 11.4 Å apart. There, at one mean-value k-point, away from Γ, VASP relaxed eleven defect structures with PBEsol, and then, with r²SCAN+rVV10, the best at each charge that the defect held. A relaxation stops, often at its first step in the second functional, once it is predicted to gain under 4 meV more in the first or 8 meV in the second, and that gain is counted. One that runs out of steps may have up to 50 meV left. The size correction (after Kumagai and Oba) uses a static permittivity of 6.8 to 10.6 by axis.", "VASP then ran DD-RSH-CAM on four of the defect's structures and on the perfect cell, with the atoms held. Those are the states that were stable in r²SCAN or might become so, and the hybrid hasn't tested any other charge. The valence-band top is the perfect cell's highest level, moved by r²SCAN's step from its k-point to the true top, and the gap of 3.5 eV is DD-RSH-CAM's by our DFT code. DD-RSH-CAM's share of exact exchange falls from 100% at short range to 22% at long range, which is the inverse of the crystal's electronic permittivity, and is half way between at 0.4 Å.", "Only its likeliest places were calculated, so a lower one may have been missed. Only the nearest neighbours are listed, so longer bonds may be left out.", "The remaining notes are on the crystal's structure and ground state.", "The gap in r²SCAN+rVV10 is typically 20 to 30% too narrow, by our tests."], "caution": "Some of these results are doubtful; see the notes after them.", "structure": {"cell": {"a": 7.633, "b": 12.934, "c": 6.677, "beta": 105.87}, "sites": [["Cs", "4e", 0.2432, 0.0803, 0.2081], ["Ga", "4e", 0.321, 0.7268, 0.3588], ["Se", "4e", 0.0508, 0.6757, 0.8632], ["Se", "4e", 0.2112, 0.5747, 0.153], ["Se", "4e", 0.5025, 0.6702, 0.6908]], "relaxed_in": "r²SCAN+rVV10", "starting_structure": "a measured one from the Crystallography Open Database"}, "values": {"host_band_gap_eV": 3.54, "stable_charges": [1, -1], "further_charges_may_be_stable": true, "transition_levels": [{"charges": "+1/-1", "above_valence_band_eV": 1.48, "below_conduction_band_eV": 2.07}]}, "ground_state": {"method": "r²SCAN+rVV10", "program": "our DFT code", "energy_above_hull_meV_per_atom": 5, "magnetic_order": "none"}, "notes_on_the_results": {"notes": ["As the Fermi level rises through the gap, the defect's charge goes from +1 to −1. (+1/−1) lies 1.48 eV above the valence-band top and 2.07 eV below the conduction-band bottom. It takes more than one electron at once, but there the charge 0 lies 0.03 eV higher, so near that a negative U isn't shown.", "Counting from the valence-band top, the study from r²SCAN+rVV10's energies, in HSE06's gap of 2.7 eV, has (+1/0) unsettled at 0.67 eV; (0/−1) at 1.11 eV. That puts (0/−1) 1.62 eV below HSE06's conduction-band bottom. That study's energy at a charge of 0 isn't plain r²SCAN's, whose self-interaction tends to spread a carrier. The trapped hole's energy is taken from its orbital, as calculated in the same structure without that carrier.", "At a charge of +1, it has 1 Se at 1.48 Å. At a charge of −1, it has 1 Se at 1.48 Å.", "With self-interaction taken out, the study in r²SCAN traps a hole 1.11 eV from the valence-band top, at a charge of 0. Methods can differ by half an eV or more on such a carrier, even on one structure."], "on_the_method": {"known_error": "This sort of defect wasn't checked systematically, but donors' levels deeper than 0.1 eV were 0.4 eV from measured ones on average, and anion vacancies' 0.2 eV."}}, "run_times": {"this_property": ["Our DFT code, r²SCAN DFPT permittivity and Born charges with their ground state (20 atoms, 32 k-points, further k-points of its own for the field's response): 17 min on 4 vCPUs (AMD EPYC 7R43).", "Our DFT code, RPA@r²SCAN dielectric matrix at one q-point with its ground state (20 atoms, 2 k-points, 2,645 empty bands, 100 eV screening cutoff): 4.7 min on 16 vCPUs (Intel Xeon).", "Our DFT code, DD-RSH-CAM single point (20 atoms, 18 k-points): 3.5 min on 32 vCPUs (Intel Xeon).", "Our DFT code, DD-RSH-CAM's screened stand-in single point with band energies (20 atoms, 18 k-points, bands at 3 k-points): 4.8 min on 32 vCPUs (Intel Xeon).", "Our DFT code, r²SCAN single point (20 atoms, 20 k-points): 20 s on 4 vCPUs (AMD EPYC).", "Our DFT code, r²SCAN single point (20 atoms, 60 k-points): 9 s on 16 vCPUs (AMD EPYC).", "Our DFT code, r²SCAN single point with band energies, 4 runs (20 atoms): from 15 s (20 k-points, bands at 27 k-points) to 37 s (40 k-points, bands at 4 k-points) on 16 vCPUs, summing to 91 s.", "Our DFT code, HSE06 single point with band energies (20 atoms, 18 k-points, bands at 3 k-points): 3.3 min on 32 vCPUs (Intel Xeon).", "Our DFT code, r²SCAN DFPT Γ-point phonons, permittivity and Born charges with their ground state (20 atoms, 32 k-points, further k-points of its own for the field's response): 3.2 min on 16 vCPUs (Intel Xeon).", "pydefect, finite-size charge corrections, 21 runs: 2 to 4 s each on 4 vCPUs, summing to 56 s.", "Its runs, timed or not, include those on the perfect crystal, and the semilocal search for the defect's structures."]}}